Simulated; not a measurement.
{"formula": "GdScO3", "space_group": "P6_3/mmc", "property": "dielectric response", "method": {"name": "r²SCAN finite displacements for the vibrations and the Born charges, by forces and Berry phases, and HSE06 perturbation theory for the electronic permittivity, at 0 K, in its magnetic order and averaged over that order's domains", "program": "dft", "known_error": "In our tests of this method on magnetic insulators in which HSE06 gave a value, most of them with a U, the electronic permittivity was typically 5% from the measured one (12 crystals, whose mean errors reached 10%), and the static one typically 7% (15, many measured at room temperature, whose mean errors reached 21%)."}, "notes": ["The indices and the reflectance, at normal incidence, hold well below the gap and above the vibrations, and the polarisability is by Clausius and Mossotti's relation. A single permittivity is a mean over directions, and the single index and the reflectance follow from the mean electronic permittivity. The principal indices are listed lowest first, and the birefringence is their spread.", "Tensors have x along a and y in the plane of a and b, and a Born tensor is that of the atom at its site's listed position, with a row for each direction of the field. An element's sites are numbered in the structure's order.", "The listed frequencies are harmonic, at Γ and transverse, with each degenerate set given once. Stability away from Γ wasn't calculated.", "The remaining notes are on the crystal's structure and ground state.", "The gap in r²SCAN is typically 20 to 30% too narrow, by our tests.", "r²SCAN can choose the wrong magnetic order, or give one to a crystal that really has none."], "caution": "Some of these results are doubtful; see the notes after them.", "structure": {"cell": {"a": 3.611, "c": 12.298}, "sites": [["Gd", "2a", 0, 0, 0], ["Sc", "2c", "1/3", "2/3", 0.25], ["O", "2b", 0, 0, 0.25], ["O", "4f", "1/3", "2/3", 0.0836]], "relaxed_in": "r²SCAN", "starting_structure": "a calculated one from the Alexandria database"}, "values": {"static_permittivity": 20.6, "electronic_permittivity": 3.82, "ionic_permittivity": 16.8, "refractive_index": 1.95, "principal_refractive_indices": [1.951, 1.951, 1.96], "birefringence": 0.009, "reflectance_below_the_gap": 0.104, "electronic_polarisability_Å3_per_formula_unit": 8.03, "static_permittivity_tensor": [[14.2, 0, 0], [0, 14.2, 0], [0, 0, 33.5]], "electronic_permittivity_tensor": [[3.81, 0, 0], [0, 3.81, 0], [0, 0, 3.84]], "born_charges_e": [{"site": "Gd", "mean": 3.99, "tensor": [[4.24, 0, 0], [0, 4.24, 0], [0, 0, 3.5]]}, {"site": "Sc", "mean": 3.68, "tensor": [[3.28, 0, 0], [0, 3.28, 0], [0, 0, 4.46]]}, {"site": "O1", "mean": -2.35, "tensor": [[-2.65, 0, 0], [0, -2.65, 0], [0, 0, -1.77]]}, {"site": "O2", "mean": -2.66, "tensor": [[-2.44, 0, 0], [0, -2.44, 0], [0, 0, -3.1]]}], "infrared_active_frequencies_cm-1": [110, 126, 295, 393, 444, 465], "permittivity_that_each_adds": [7.71, 0.08, 5.83, 1.65, 0.53, 0.99], "other_optical_frequencies_cm-1": [71, 116, 129, 159, 303, 391, 402, 420, 468, 625, 633, 695], "highest_polar_longitudinal_frequency_cm-1": 706}, "measured": ["Measured on GdScO3 (Pnma): highest zone-centre phonon 669 cm⁻¹ (single crystal, polarized Raman scattering at room temperature).", "Measured on GdScO3 (Pnma): refractive index 2.17 (film, ellipsometry at 400 nm).", "Measured on GdScO3 (orthorhombic perovskite, Pnma): static permittivity 21 (single crystal, 298 K).", "Measured on GdScO3 (Pnma): static permittivity 23.8 (capacitance at room temperature)."], "ground_state": {"method": "r²SCAN", "program": "dft", "energy_above_hull_meV_per_atom": 42, "magnetic_order": "antiferromagnetic"}, "notes_on_the_results": {"notes": ["Those differ slightly, which adds to the error of any difference between the runs, and can by itself fail a check.", "Perturbation theory here doesn't take r²SCAN with spin, so the electronic permittivity is HSE06's, on the same structure. The field's k-mesh was a little too coarse. So HSE06's response is corrected by half of the change that PBEsol shows from that mesh to a converged one, since HSE06's electronic permittivity changed by about that share in our tests. Uncorrected, the mean electronic permittivity is 3.77.", "Of the 16.8 that the ions add to the mean permittivity, 7.71 comes from the vibration at 110 cm⁻¹ (kinetic energy 61% O and 29% Gd), 5.83 from that at 295 cm⁻¹ (85% O) and 1.65 from that at 393 cm⁻¹ (72% Sc and 24% O). The polar vibrations' mean frequency, weighted by what each adds and taken over inverse squares, is 152 cm⁻¹.", "The lowest optical vibration's kinetic energy is 92% Gd, and the highest one's 72% O and 28% Sc.", "The structure's symmetry forbids piezoelectricity.", "For comparison, the crystal was relaxed again and calculated wholly in PBEsol. Its volume there is 1.9% smaller. Its gap on the k-mesh is then 2.93 eV. That gives a mean electronic permittivity of 4.56 and a static one of 22.9, with the lowest vibration at 70 cm⁻¹. That relaxation, and any run in PBEsol with phonons or Berry phases, count in this record's times, but not in its values.", "The remaining notes are on the crystal's structure and ground state.", "The crystal lies 42 meV per atom above another structure of this formula, a measured one (COD 1539552) in space group Pnma."]}, "run_times": {"this_property": ["r²SCAN finite-difference Γ-point phonons with their ground state (20 atoms, 36 k-points, spin-polarised): 5.0 min on 16 vCPUs (Intel Xeon).", "r²SCAN single point with Berry-phase polarisation, 5 runs (20 atoms, 56 k-points, spin-polarised): 22 to 81 s each on 4 vCPUs, summing to 3.2 min.", "r²SCAN single point with Berry-phase polarisation, 8 runs (20 atoms, 56 k-points, spin-polarised): 10 to 19 s each on 16 vCPUs (AMD EPYC), summing to 2.0 min.", "HSE06 single point (20 atoms, 8 k-points, spin-polarised): 20 s on 16 vCPUs (AMD EPYC).", "HSE06 DFPT permittivity and Born charges with their ground state (20 atoms, 8 k-points, spin-polarised): 13 min on 16 vCPUs (AMD EPYC).", "PBEsol single point (20 atoms, 36 k-points, spin-polarised): 17 s on 4 vCPUs (AMD EPYC).", "PBEsol single point (20 atoms, 162 k-points, spin-polarised): 10 s on 16 vCPUs (AMD EPYC).", "PBEsol single point (20 atoms, 150 k-points, spin-polarised): 9 s on 16 vCPUs (AMD EPYC).", "PBEsol single point with band energies, 3 runs (20 atoms, 150 k-points, spin-polarised): from 9 s (bands at 13 k-points) to 17 s (bands at 79 k-points) on 16 vCPUs (AMD EPYC), summing to 39 s.", "PBEsol DFPT permittivity and Born charges with their ground state (20 atoms, 8 k-points, spin-polarised): 87 s on 4 vCPUs (AMD EPYC).", "PBEsol DFPT permittivity and Born charges with their ground state (20 atoms, 60 k-points, further k-points of its own for the field's response, spin-polarised): 29 s on 16 vCPUs (AMD EPYC).", "PBEsol relaxation (20 atoms, 36 k-points, spin-polarised, 6 steps): 12 s on 16 vCPUs (AMD EPYC).", "PBEsol single point with band energies, 2 runs (20 atoms, 162 k-points, spin-polarised): 12 s (bands at 9 k-points) and 18 s (bands at 78 k-points) on 16 vCPUs (AMD EPYC).", "PBEsol DFPT Γ-point phonons, permittivity and Born charges with their ground state (20 atoms, 64 k-points, further k-points of its own for the field's response, spin-polarised): 78 s on 16 vCPUs (AMD EPYC).", "Together these used 6.6 vCPU-hours."]}}